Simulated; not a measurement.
{"fragment": "SiHCl2", "formula": "SiHCl2", "covered_by": "CH3*, 12 in the cell, or 7.9 a nm²", "face": "TaSi₂(10-12)", "about": "Part of a network of reactions for the thermal atomic layer deposition of TaSi2 on itself. The slab was cut from the crystal at rev-vdW-DF2's lattice (a = 4.800, c = 6.586 Å), and is 7.6 Å thick, with its lowest 52% of atoms held and Si outermost. In rev-vdW-DF2 it had the lowest surface energy of 24 endings of 6 low-index faces that aren't polar, each in its smallest cell, at chemical potentials midway between those of the film's equilibria with its two neighbouring solids. In rev-vdW-DF2's tests of this slab with Cl, CO and an adatom, a finer k-mesh than the energies' moved an energy of adsorption by up to 0.009 eV (0.6%), a wider cell (where the site was the same) by 0.01 eV (0.7%), and more held layers by 0.06 eV (3.8%), where the percentages are of those energies' mean size.", "method": "Plane-wave PAW DFT in our DFT code. rev-vdW-DF2 made the structures and vibrations, from starts that learned potentials proposed, and r²SCAN+rVV10, optB88-vdW and RPBE are single points on those structures. optB88-vdW is close kin to rev-vdW-DF2, so their agreement shows little. RPBE has no dispersion, so it binds large fragments too weakly, to the slab and to each other. A star marks what is adsorbed. Energies are electronic, with no zero-point energy unless they say so. PET-MAD ran with D3 dispersion. The slab is Ta27Si60, with its lowest 45 atoms held, in a cell of 1.53 nm² by 25 Å, with a dipole correction. Its k-mesh is 2×2 shifted for structures and 3×3 shifted for energies, which are extrapolated from a Gaussian smearing of 0.2 eV. Each energy had a search for lower electronic states. rev-vdW-DF2's also tested for a magnet, and the other methods have spin only where it found one. In a bond or a structure the slab's atoms are marked (s) and the layer's (l), and z is from the slab's highest atom under the layer alone. Atoms count as bonded within 1.22 times the sum of their covalent radii plus 0.1 Å, and hollows of different stacking aren't told apart. Wavenumbers are with the slab held still, so by the reduced mass the stretch of a bond to one of its atoms is too low, by up to about half where that atom is much the lighter. The layer is held still too, so the stretch of a heavy atom's bond to one of its light atoms can be several times too low. The layer's copies are spectators, and whatever the equation names is added to them. Every structure has that same count, which stay whole on the slab but are arranged anew, and its energy is taken against the layer alone, as its own search arranged it, which needn't be the lowest way. What is added can squeeze the spectators into the rest of a small cell, which can cost more than on a wide face at this coverage. Only a metal atom that is added, bare or in a complex, may bond to spectators, and not if one of its ligands is their like. Any other bond to one counts as another species, and so as another step. Whether such a layer would form, or last at a process's temperature, isn't tested here.", "the_layer_alone_in_rev-vdW-DF2": {"copies_by_their_bonds": {"C to 1 Si": 7, "C to 1 Si and 1 Ta; H to 1 Ta": 3, "C to 1 Ta": 2}, "it_rebuilds_the_face": "It moves atoms of the slab by up to about 1.1 Å."}, "known_errors": ["Against 9 binding energies of H, O and small molecules on Ru, Rh and Ir, derived from measurements, the mean absolute error was 0.33 eV (29% of the mean size) in rev-vdW-DF2, 0.49 (43%) in r²SCAN+rVV10, 0.33 (29%) in optB88-vdW and 0.29 (25%) in RPBE. In rev-vdW-DF2, all of them were too strong. RPBE's error is mostly that of NH₃ and two alkanes, which it binds too weakly or not at all. In rev-vdW-DF2, 7 differences between them of over 0.2 eV (0.61 on average) were 25% off, and 100% had the right sign. So rev-vdW-DF2 missed our pass mark (0.2 eV and 25%, with differences under 50% off and 85% right in sign). Trends between faces are barely tested. No measured case had a halogen, a precursor or a large ligand, or was on Mo or a compound.", "That check is of clean faces. Among spectators only two values were checked, water's binding among O on Ru and CO's barrier to burning among O on Rh (with 0.44 of a layer, against the measured 0.5), and the mean absolute error was 0.18 eV (20% of the mean size) in rev-vdW-DF2, 0.33 (37%) in r²SCAN+rVV10, 0.18 (21%) in optB88-vdW and 0.27 (30%) in RPBE. These are too few for a pass.", "A lower arrangement may exist. A fragment that is no step's reactant has seldom had such a start.", "Of 161 random states and tops on covered faces, a search twice as long from another seed found one lower by over 0.1 eV for 29 (18%), by 1.12 eV at most, and only a higher one for 25. It found one for 1 of the 2 that had none.", "In 14 random cases with no spin in the narrower cells, VASP's r²SCAN+rVV10 gave the saddles' heights over their two ends within 0.008 eV of this program's on average (1.0% of their mean size), and 0.04 eV at worst."], "search": "The learned potential PET-MAD relaxed 118 starts, and then 64 changes to the lowest. Some were set aside, as one of the slab's atoms left its site (15 starts); it broke up (11 starts); a spectator broke up (1 start). Another learned potential relaxed the lowest again. DFT relaxed 5 of the proposed structures.", "reaction": "2 HCl(g) + SiH4(g) → SiHCl2* + 2.5 H2(g)", "its_energy_eV": {"covered": {"rev-vdW-DF2": -1.75, "r²SCAN+rVV10": -1.79, "optB88-vdW": -1.66, "RPBE": -0.03, "range": "1.76 eV, 135% of their mean size (0.13 eV without RPBE)", "signs": "too near zero to tell"}, "clean": {"rev-vdW-DF2": -2.46, "r²SCAN+rVV10": -2.57, "optB88-vdW": -2.48, "RPBE": -1.51}}, "rise_from_the_clean_face_eV": {"rev-vdW-DF2": 0.71, "r²SCAN+rVV10": 0.78, "optB88-vdW": 0.82, "RPBE": 1.48, "range": "0.77 eV, 81% of their mean size (0.11 eV without RPBE)", "signs": "agree"}, "in_rev-vdW-DF2": {"bonded": "Si to 1 Si and 2 Ta; H to 1 Ta", "bonded_on_the_clean_face": "Si to 1 Si and 1 Ta; H to 1 Ta", "bonds_to_the_slab_Å": {"Si2–Si(s)": [2.63], "Si2–Ta(s)": [2.66, 2.71], "H3–Ta(s)": [1.89]}, "own_bonds_Å": {"Cl1–Si2": 2.16, "Si2–H3": 1.68, "Si2–Cl4": 2.18}, "bader_charge_e": -0.72, "bader_charges_e": {"Cl1": -0.73, "Si2": 1.32, "H3": -0.59, "Cl4": -0.72}, "work_function_eV": {"the_layer_alone": 3.86, "with_it": 4.19}, "wavenumbers_cm-1": "92 106 121 147 158 219 255 372 424 486 1187 1542", "to_the_nearest_spectators_Å": ["Cl4–H(l) 2.50", "H3–H(l) 2.54", "Cl1–H(l) 2.64"], "structure_Å": "Cl1 0.00 0.00 1.71; Si2 -0.58 -1.71 0.53; H3 0.90 -2.49 0.44; Cl4 -0.89 -2.82 2.38; Ta(s) -1.97 -1.51 -1.73; Ta(s) 1.02 -2.67 -1.43; Si(s) -1.36 -3.87 -0.76; H(l) -2.79 -1.22 2.07; H(l) 2.66 -3.05 2.17; H(l) 0.19 2.58 2.19"}, "doubts": ["Some of these results are doubtful; see the notes after them."], "notes_on_the_results": {"doubts": ["SiHCl2*, with the layer, moves an atom of the slab by about 1.76 Å, so it doesn't simply lie on the face as that was cut.", "In rev-vdW-DF2 2 of 5 starts of SiHCl2* didn't stay as they were. The lowest of those moved an atom of the surface by 1.9 Å, 0.47 eV below the given state, which may be short-lived.", "In rev-vdW-DF2 1 of 5 starts of SiHCl2* on the clean face didn't stay as they were. The lowest of those became SiCl* + Cl* + H*, 0.55 eV below the given state, which may be short-lived."]}, "run_times": ["a search for a fragment's layers with the learned potential PET-MAD (167 atoms): 6,184 s on 16 vCPUs (AMD EPYC).", "anneals by molecular dynamics, and relaxations with a learned potential, and not DFT (135 atoms): 141 s on one shared H100.", "relaxations with a learned potential, and not DFT, 2 runs (135 to 139 atoms): 2 to 3 s each on one shared H100.", "rev-vdW-DF2 relaxation of a slab in our DFT code, 10 runs (135 to 139 atoms): 156 to 364 s each on 16 vCPUs (AMD EPYC, Intel Xeon).", "rev-vdW-DF2 single point on a slab in our DFT code, with a search for lower electronic states, 3 runs (135 to 139 atoms): 43 to 649 s each on 16 vCPUs (AMD EPYC, Intel Xeon).", "a search for a fragment's poses with the learned potential PET-MAD (91 atoms): 529 s on 16 vCPUs (AMD EPYC).", "a search for a fragment's poses among spectators with the learned potential PET-MAD (139 atoms): 976 s on 16 vCPUs (AMD EPYC).", "r²SCAN+rVV10 single point on a slab in our DFT code, with a search for lower electronic states, 2 runs (135 to 139 atoms): 309 to 345 s each on 16 vCPUs (AMD EPYC, Intel Xeon).", "optB88-vdW single point on a slab in our DFT code, with a search for lower electronic states, 2 runs (135 to 139 atoms): 128 to 169 s each on 16 vCPUs (AMD EPYC, Intel Xeon).", "RPBE single point on a slab in our DFT code, with a search for lower electronic states, 2 runs (135 to 139 atoms): 75 to 123 s each on 16 vCPUs (AMD EPYC).", "rev-vdW-DF2 force constants of an adsorbate by finite differences in our DFT code (139 atoms): 735 s on 16 vCPUs (Intel Xeon)."]}